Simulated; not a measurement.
{"formula": "DyBi2O4Cl", "space_group": "P4/mmm", "property": "Seebeck coefficient against doping and temperature", "of": {"carriers": "electrons"}, "method": {"name": "Boltzmann equation at a constant relaxation time, on HSE06's bands without spin–orbit coupling, as our own script fitted them to its levels and r²SCAN's", "program": "Our DFT code and BoltzTraP2 26.3.1", "known_error": "In our only tests with gaps over 1 eV in r²SCAN, on three oxides and TiCoSb, whose gaps reach 2.2 eV, it fell short of all 14 measured coefficients, typically by a third. Those tests were with spin–orbit coupling. Our checks add no k-points between the lines that a note describes, so a value can occasionally be off by several times what they show, above all where many bands cross near an edge, as in a supercell."}, "notes": ["Each mass is that of one parabolic band with as many electrons and the same conductivity or Seebeck coefficient.", "The values without an axis are for grains of all orientations side by side.", "While one sign of carrier conducts, the coefficient depends on how the relaxation time changes with energy, and not on its length. The second set of values has scattering in proportion to the density of states, which in doped crystals missed measurements by more, nearly always falling short, and sometimes had the wrong sign.", "The highest power factor is sought among the dopings of 10¹⁷ to 10²¹ per cm³ that give the coefficient the carriers' own sign, and leave the Fermi level within 0.5 eV of the gap.", "Doping only moves the Fermi level in the static crystal's bands, which is crude at 10²¹ per cm³. Phonon drag and polarons are left out, and whether the crystal can be so doped or so heated isn't calculated.", "The remaining notes are on the crystal's structure and ground state.", "Dy is calculated as trivalent, with its 4f electrons held in the core, so their moment and levels are left out. Its PAW file is pslibrary's, regenerated with an added f projector that was set by agreement with VASP.", "The gap in r²SCAN is typically 20 to 30% too narrow, by our tests.", "With spin–orbit coupling a gap in r²SCAN is usually too narrow, so it needn't be nearer the real one than the gap without.", "The ground state's values with spin–orbit coupling are our DFT code's without it, plus the changes that VASP finds in r²SCAN, since our DFT code can't add it with our PAW files that hold 4f electrons in the core."], "caution": "Some of these results are doubtful; see the notes after them.", "structure": {"cell": {"a": 3.858, "c": 8.976}, "sites": [["Dy", "1a", 0, 0, 0], ["Bi", "2h", 0.5, 0.5, 0.2771], ["O", "4i", 0, 0.5, 0.1534], ["Cl", "1b", 0, 0, 0.5]], "relaxed_in": "r²SCAN", "starting_structure": "a measured one from the Crystallography Open Database"}, "values": {"net_doping_per_cm3": [1e+18, 1e+19, 1e+20, 1e+21], "seebeck_coefficient_microvolt_per_K": {"300 K": [-336, -154, -42, null], "600 K": [-426, -234, -82, null], "900 K": [-480, -286, -117, null]}, "seebeck_coefficient_with_scattering_by_density_of_states_microvolt_per_K": {"300 K": [-292, -116, -23, null], "600 K": [-378, -188, -48, null], "900 K": [-428, -234, -73, null]}, "seebeck_coefficient_by_axis_microvolt_per_K": {"a": {"300 K": [-336, -154, -43, null], "600 K": [-427, -235, -84, null], "900 K": [-483, -288, -121, null]}, "c": {"300 K": [-334, -151, -39, null], "600 K": [-422, -229, -74, null], "900 K": [-471, -276, -102, null]}}, "conductivity_over_relaxation_time_1e18_per_ohm_m_s": {"300 K": [0.098, 0.97, 8.9, null], "600 K": [0.095, 0.94, 8.7, null], "900 K": [0.092, 0.91, 8.5, null]}, "conductivity_over_relaxation_time_by_axis_1e18_per_ohm_m_s": {"a": {"300 K": [0.12, 1.1, 11, null], "600 K": [0.11, 1.1, 11, null], "900 K": [0.11, 1.1, 10, null]}, "c": {"300 K": [0.063, 0.62, 5.3, null], "600 K": [0.059, 0.58, 5.1, null], "900 K": [0.056, 0.55, 4.8, null]}}, "fermi_level_above_the_conduction_band_bottom_eV": {"300 K": [-0.03, 0.05, 0.25, null], "600 K": [-0.12, 0.01, 0.24, null], "900 K": [-0.24, -0.05, 0.22, null]}, "conductivity_mass_in_electron_masses": {"300 K": [0.29, 0.29, 0.32, null], "600 K": [0.3, 0.3, 0.32, null], "900 K": [0.31, 0.31, 0.33, null]}, "seebeck_mass_in_electron_masses": {"300 K": [0.29, 0.29, 0.31, null], "600 K": [0.3, 0.3, 0.31, null], "900 K": [0.3, 0.3, 0.31, null]}, "highest_power_factor_over_relaxation_time_1e10_W_per_m_K2_s": {"300 K": 2.3, "600 K": 6.5, "900 K": 12}, "doping_at_that_power_factor_per_cm3": {"300 K": 1e+19, "600 K": 4e+19, "900 K": 8e+19}, "seebeck_coefficient_at_that_power_factor_microvolt_per_K": {"300 K": -133, "600 K": -133, "900 K": -133}, "gap_of_these_bands_eV": 2.41}, "ground_state": {"method": "r²SCAN", "program": "our DFT code", "energy_above_hull_meV_per_atom": 0, "magnetic_order_without_4f_moments": "none"}, "notes_on_the_results": {"notes": ["The bands are r²SCAN's, corrected by a fit to HSE06's own levels at 60 k-points. Near the edges the fit misses a point that is left out of it by about 3 meV, on average.", "The bands have a gap of 2.41 eV, against a gap of 1.88 eV in r²SCAN. The 4f electrons of Dy are held in the core. That leaves out their moments, which would scatter the carriers, and their levels, which may lie in the gap and trap them.", "Within 0.3 eV of their bottom, the conduction bands have minima at Γ (one valley).", "These bands leave out spin–orbit coupling, which our DFT code can't give with the PAW files that we made to hold 4f in the core. It would change the coefficient wherever it splits or moves a band's edge. In VASP's r²SCAN, the bands have a gap of 1.71 eV with it, and a gap of 1.86 eV without.", "The sums count the calculated bands' states within 1.2 eV of the band edges, with BoltzTraP2's limit on the Fermi function's argument (fd._FD_XMAX) set to 60. For the second set, our script finds the mean squared velocity at each energy in bins of 0.005 meV, on up to eight randomly shifted k-meshes.", "BoltzTraP2 interpolated the bands from 449 k-points that symmetry leaves distinct, and misses further points near the edges by about 1 meV. The crystal's lattice planes lie up to 9.0 Å apart, so each k-point near a band edge was put on a line of 12 across the zone, at right angles to those planes. As a check, the sums were repeated with lines of half as many, and with a Fourier series that is smoother from one line to the next, each time with other random shifts. That changes the given tables of Seebeck coefficients and conductivities by 1% or less, with a coefficient's size taken as at least 86 μV/K and at most 500.", "A null Seebeck coefficient at one doping is where the Fermi level would lie over 0.5 eV beyond the gap, which wasn't calculated.", "The remaining notes are on the crystal's structure and ground state.", "The ground state's band edges weren't searched for again with spin–orbit coupling, so its gap with that may be too wide."]}, "run_times": {"this_property": ["Our DFT code, r²SCAN single point with band energies, 4 runs (8 atoms, 72 k-points): from 13 s (bands at 54 k-points) to 25 s (bands at 156 k-points) on 4 vCPUs (Intel Xeon), summing to 75 s.", "Gaussian-process model of a hybrid's correction to the bands, 3 runs: 1 to 2 s each on 4 vCPUs (AMD EPYC), summing to 4 s.", "Our DFT code, HSE06 single point with band energies, 2 runs (8 atoms, 75 k-points, light settings): 83 s (bands at 28 k-points) and 1.8 min (bands at 20 k-points) on 16 vCPUs (Intel Xeon).", "Our DFT code, r²SCAN single point with band energies, 2 runs (8 atoms, 72 k-points, bands at 134 k-points): 22 to 29 s each on 16 vCPUs (Intel Xeon).", "BoltzTraP2, band interpolation and Boltzmann transport, 3 runs (8 atoms, 5 bands): from 8 s (308 irreducible k-points) to 10 s (449 irreducible k-points) on 4 vCPUs (AMD EPYC), summing to 27 s.", "BoltzTraP2, band interpolation and search for valleys (8 atoms, 5 bands, 187 irreducible k-points): 4 s on 4 vCPUs (AMD EPYC).", "Together these used 72 vCPU-minutes."]}}